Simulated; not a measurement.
{"formula": "Ba2Ca3Ag4", "space_group": "P2_1/c", "property": "Bader charges", "method": {"name": "r²SCAN, with Bader's analysis of the density", "program": "our DFT code", "known_error": "In our tests on over 100 crystals, our DFT code's and VASP's mean charges of an element differed by 0.01 e in the median, and by about 0.3 e at most, in perchlorates, where our DFT code's match a calculation with all the electrons."}, "notes": ["Sites are numbered by element in the order of the structure's list, and are given only where an element's atoms differ by 0.05 e or more.", "A Bader charge is not an oxidation state: in a salt it's usually smaller, and in an alloy it also counts how the atoms share the space.", "Our own script averages the atoms' charges, and gives any maximum of the density on a bond between two like atoms of a non-metal or metalloid to those atoms.", "Electrons between the atoms, as in an electride, count as an atom's unless the density has a maximum there."], "values": {"mean_charges_e": {"Ba": 1.1, "Ca": 1.29, "Ag": -1.52}, "charges_of_unlike_sites_e": {"Ca1": 1.24, "Ca2": 1.31}, "mean_basin_volumes_Å3": {"Ba": 32.2, "Ca": 17.5, "Ag": 42.3}}, "structure": {"cell": {"a": 8.507, "b": 8.538, "c": 8.34, "beta": 109.01}, "sites": [["Ba", "4e", 0.3075, 0.1727, 0.4325], ["Ca", "2a", 0, 0, 0], ["Ca", "4e", 0.2477, 0.6731, 0.2507], ["Ag", "4e", 0.0014, 0.6198, 0.8772], ["Ag", "4e", 0.4169, 0.5392, 0.6224]], "relaxed_in": "r²SCAN", "starting_structure": "a calculated one from the Alexandria database"}, "ground_state": {"method": "r²SCAN", "program": "our DFT code", "energy_above_hull_meV_per_atom": 0, "magnetic_order": "none"}, "run_times": {"this_property": ["Our DFT code, r²SCAN single point with Bader charges (18 atoms, 144 k-points): 36 s on 16 vCPUs (AMD EPYC)."]}}